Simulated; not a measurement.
{"formula": "Cs2Zn3ScF12", "space_group": "R-3m", "property": "electric field gradients and quadrupole couplings", "method": {"name": "r²SCAN", "program": "dft", "known_error": "In our tests on 74 crystals, 83 quadrupole couplings of various elements lay typically 10% from the measured ones, and within 25% four times in five, though small ones can be far off."}, "notes": ["The gradients are for atoms at rest. Vzz is the tensor's principal value of largest size. A coupling is the size of eQVzz/h, for the isotope's tabulated quadrupole moment Q (Stone, IAEA, INDC(NDS)-0833, 2021). A site's number counts its element's sites in the structure's order."], "caution": "Some of these results are doubtful; see the notes after them.", "values": {"sites": {"Cs": {"Vzz_1e21_V_per_m2": -0.33, "asymmetry": 0.0, "isotope": "133Cs", "quadrupole_coupling_size_MHz": 0.028, "highest_NQR_line_MHz": 0.006}, "Zn": {"Vzz_1e21_V_per_m2": -3.64, "asymmetry": 0.18, "isotope": "67Zn", "quadrupole_coupling_size_MHz": 10.7, "highest_NQR_line_MHz": 3.2}, "Sc": {"Vzz_1e21_V_per_m2": 1.11, "asymmetry": 0.0, "Vzz_axis": "along c", "isotope": "45Sc", "quadrupole_coupling_size_MHz": 5.88, "highest_NQR_line_MHz": 1.26}, "F1": {"Vzz_1e21_V_per_m2": 14.5, "asymmetry": 0.21}, "F2": {"Vzz_1e21_V_per_m2": 5.05, "asymmetry": 0.34}}}, "structure": {"cell": {"a": 7.285, "c": 18.686}, "sites": [["Cs", "6c", 0, 0, 0.3816], ["Zn", "9d", 0.5, 0, 0.5], ["Sc", "3a", 0, 0, 0], ["F", "18h", 0.1291, 0.8709, 0.184], ["F", "18h", 0.1332, 0.8668, 0.9405]], "relaxed_in": "r²SCAN", "starting_structure": "a calculated one from the Alexandria database"}, "ground_state": {"method": "r²SCAN", "program": "dft", "energy_above_hull_meV_per_atom": 0, "magnetic_order": "none"}, "notes_on_the_results": {"notes": ["At Cs, Zn, F1 and F2, a coarser mesh of k-points may change the gradient by up to a quarter, or by 0.04 × 10²¹ V/m² where it is small.", "The remaining notes are on the crystal's structure and ground state.", "The ground state's Fermi level lies about 0.4 eV below a gap of about 5.7 eV, with 1 hole between them for every 18 atoms.", "By the formula's charges, its anions' p bands have holes, which r²SCAN tends to spread too far. A real crystal would probably trap those, on single anions or between two, and so have a gap."]}, "run_times": {"this_property": ["r²SCAN single point with electric field gradients, 2 runs (18 atoms): 5 s (7×7×7 k-mesh) and 11 s (9×9×9 k-mesh) on 16 vCPUs (AMD EPYC)."]}}